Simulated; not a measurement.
{"material": "amorphous SiO₂/largely crystalline HfO₂ with an oxide layer of 50% P and 50% Tc", "family": "dipole layers between amorphous silica and largely crystalline hafnia", "design": {"dopant": "P", "codopant": "Tc", "share": 50}, "added_cations_1e14_per_cm2": {"P": 3.63, "Tc": 3.63}, "method": "Learned potentials made this structure. NEP89 quenched the two films, and PET-MAD relaxed them, and then, with every mass set to 25 u, melted the middle of the stack at 5000 K, held it at 3200 K for 4.5 ps, cooled it to 1400 K in 9 ps and then to 100 K, and relaxed it. r²SCAN at 500 eV (PAW, Γ point, dipole correction) then relaxed it for up to 12 steps, towards 0.12 eV/Å. Atoms tagged 0 stayed where the potentials put them, and those tagged 2 moved as one body. The undoped stacks' and crystalline oxides' values were calculated beforehand in the DFT code, with the same PAW files. A threshold shift is the vacuum step of a blank, which is the same stack with a layer of HfO₂, less this stack's. In trials with P alone, no chain of bonds joined the silica to the hafnia in 3 of 16 cells. The shift of such a cell is that of two separate faces with the oxide between them, and not of a bonded gate stack. In trials with Tc alone, no chain of bonds joined the silica to the hafnia in 8 of 11 cells. The shift of such a cell is that of two separate faces with the oxide between them, and not of a bonded gate stack.", "check_against_measurements": "This method missed its check: for six elements, differences between mean shifts were 0.32 V off, where 0.25 was allowed and predicting no change gives 0.44. That supports a large change's direction, and not its size. The other quantities are unchecked. No measured shift was compared for P. No measured shift was compared for Tc.", "limits": "There is no silicon channel, gate metal or fixed charge, and the layer was put at the interface by hand. The potentials have no explicit long-range electrostatics. PET-MAD's energies favour large dipoles more than r²SCAN's do, so it probably exaggerates differences between layers. The slab's free faces can set its gap. The melt's height is fixed by an assumed volume for each oxide, which the added thickness mostly repeats.", "note": "This is one small glass. Its step scatters from glass to glass by 0.6 to 1.2 V, depending on the layer, so only the mean of many is a prediction. A state's shares are as the DFT code divides it among the atoms, and another division would give other shares.", "zero_of_the_shifts": "The blank only adds HfO₂ to HfO₂, which should shift nothing, yet its vacuum step lies 0.26 ± 0.05 V from that of the stack with no layer, for an unknown cause. So the zero of these shifts is unsure by about that much, and those from the blank were mostly more negative than the measured ones.", "r2SCAN": {"vacuum_step_hafnia_less_silica_eV": 0.032, "slab_gap_eV": 0.669, "highest_filled_state_shares": {"O": 0.96, "Si": 0.0, "Hf": 0.04, "Tc": 0.0, "P": 0.0}, "lowest_empty_state_shares": {"O": 0.48, "Si": 0.02, "Hf": 0.0, "Tc": 0.5, "P": 0.0}, "threshold_shift_V": -1.401, "largest_force_left_eV_per_angstrom": 0.992, "dopants": {"P": {"effective_coordination_number": 3.82, "oxygen_bond_angstrom": 1.541, "share_of_its_oxygens_on_Si": 0.33, "share_of_its_oxygens_on_Hf": 0.4}, "Tc": {"effective_coordination_number": 3.98, "oxygen_bond_angstrom": 1.736, "share_of_its_oxygens_on_Si": 0.24, "share_of_its_oxygens_on_Hf": 0.24}}, "Si_O_Si_bridges": 43, "oxygens_on_one_Si": 10, "O_O_bonds": 0}, "structure_from_the_learned_potentials": {"cell_angstrom": [10.5, 10.5, 31.0], "elements": "O O Si O O O O Si Si O O Si O O O Si O O Si Si Si O O Si O O O Si O O Si Si O O O O O Si Si O O O Si Si O O Si O O Si O O O O O O O O O Si O Si Si O O O O Si Si O O Si Hf O O O Hf Hf O O O Hf O Hf O Hf Hf O O Hf Hf O O O O Hf O O O O Hf Hf O Hf Hf O O O O O O O O O Hf Hf Hf Hf O O O O O Hf O O Hf O O O O Hf O O O Hf Hf O O O Hf O O O O O O Tc P P O O Tc O Tc O O O O O O O P P O O O O O O O O O Tc O O", "tags": "10001011101011000110110111110011001110110101000100010101111001010000100011221212111121222222212221121212211211221112122212211111111212221122122111111111111111111111111111111111", "positions_angstrom": [[8.739, 1.076, 10.839], [0.514, 7.755, 7.821], [7.578, 5.099, 5.86], [5.448, 2.96, 7.214], [8.762, 9.094, 10.125], [6.96, 9.418, 5.642], [9.072, 7.14, 13.226], [10.237, 4.583, 10.63], [2.155, 9.878, 9.991], [1.35, 4.02, 5.275], [0.948, 7.035, 12.12], [0.034, 3.964, 6.26], [0.601, 10.288, 10.179], [9.993, 2.848, 16.934], [3.249, 5.728, 5.505], [6.077, 6.374, 8.113], [7.47, 6.648, 5.286], [1.287, 4.066, 10.378], [9.543, 0.043, 9.885], [3.808, 7.034, 6.27], [7.913, 2.45, 10.615], [4.814, 2.227, 11.868], [5.039, 7.69, 5.441], [4.437, 0.636, 11.53], [5.626, 3.444, 13.953], [6.618, 2.322, 9.591], [9.013, 3.582, 10.204], [6.251, 6.264, 11.269], [6.71, 7.757, 7.546], [0.316, 5.029, 7.451], [5.617, 1.099, 9.044], [2.491, 7.288, 11.763], [4.504, 6.445, 7.644], [2.979, 3.756, 7.346], [7.259, 2.744, 12.085], [2.529, 8.425, 10.61], [10.085, 5.959, 9.732], [4.164, 3.02, 8.171], [0.226, 7.156, 15.706], [0.501, 6.079, 14.531], [4.05, 3.232, 5.023], [2.109, 6.03, 8.92], [5.555, 2.891, 5.607], [10.4, 6.226, 13.036], [9.461, 0.794, 8.454], [3.743, 1.508, 8.579], [9.966, 0.881, 6.924], [5.406, 0.141, 10.307], [0.534, 10.145, 6.611], [2.902, 4.169, 5.755], [2.411, 9.718, 8.351], [5.913, 6.23, 9.693], [6.595, 4.036, 5.095], [9.148, 10.24, 17.405], [0.008, 2.388, 6.647], [7.35, 9.329, 12.622], [5.863, 4.716, 11.747], [5.488, 7.392, 12.172], [3.22, 7.874, 13.1], [0.559, 6.25, 8.462], [9.084, 4.483, 5.694], [4.728, 8.469, 13.134], [1.488, 8.949, 7.265], [3.94, 3.987, 9.529], [8.576, 0.774, 6.114], [6.12, 1.372, 5.432], [6.996, 5.216, 7.395], [7.029, 0.372, 6.368], [2.665, 4.924, 9.984], [2.605, 8.134, 6.379], [6.599, 0.377, 7.993], [6.583, 7.89, 5.922], [1.58, 1.896, 20.56], [2.921, 9.07, 22.256], [6.556, 5.43, 25.969], [1.638, 0.182, 24.163], [4.24, 3.55, 21.871], [2.748, 8.929, 24.445], [10.229, 5.994, 19.914], [9.414, 3.681, 23.965], [8.03, 0.078, 20.499], [1.653, 5.25, 20.428], [8.191, 1.936, 22.271], [9.536, 3.635, 21.769], [4.114, 1.932, 25.934], [1.714, 9.132, 20.369], [0.162, 0.179, 25.55], [4.168, 0.183, 23.969], [9.363, 1.932, 25.925], [2.751, 1.932, 24.454], [7.998, 5.43, 24.442], [9.361, 5.435, 25.921], [6.558, 8.925, 25.97], [1.663, 1.837, 18.344], [1.305, 1.93, 25.977], [5.413, 0.176, 25.554], [4.165, 3.679, 23.97], [0.398, 0.221, 20.202], [9.97, 9.317, 12.376], [6.884, 3.678, 24.162], [4.115, 7.324, 21.836], [5.412, 7.177, 25.548], [0.534, 5.351, 22.152], [5.412, 3.678, 25.555], [8.0, 1.929, 24.447], [0.48, 3.553, 20.239], [3.359, 5.392, 22.263], [1.635, 3.68, 24.164], [8.338, 3.39, 20.172], [5.425, 9.081, 22.136], [9.412, 7.179, 23.958], [6.884, 0.178, 24.16], [6.832, 0.897, 18.284], [8.387, 5.376, 22.347], [7.179, 1.871, 20.243], [0.16, 3.68, 25.553], [6.902, 8.721, 20.782], [2.748, 5.432, 24.448], [1.304, 5.432, 25.971], [9.416, 0.184, 23.963], [7.457, 5.721, 18.675], [4.162, 7.177, 23.964], [6.557, 1.926, 25.974], [4.279, 0.195, 21.819], [2.959, 0.262, 20.326], [0.231, 1.861, 22.091], [9.569, 0.084, 21.827], [2.994, 3.61, 20.34], [3.001, 1.906, 22.328], [5.649, 7.07, 20.602], [1.968, 2.902, 15.789], [0.16, 7.179, 25.545], [8.199, 8.951, 22.416], [1.631, 7.18, 24.153], [4.115, 8.928, 25.92], [7.998, 8.929, 24.44], [9.122, 6.967, 18.655], [6.056, 3.342, 18.772], [6.882, 7.179, 24.152], [1.306, 8.927, 25.97], [9.698, 6.901, 21.896], [9.364, 8.93, 25.915], [4.113, 5.432, 25.925], [8.794, 0.808, 14.83], [0.466, 8.132, 18.669], [10.066, 4.864, 12.23], [2.421, 7.179, 20.736], [6.028, 4.967, 19.324], [6.214, 8.439, 15.927], [6.338, 9.964, 18.324], [5.313, 8.577, 14.658], [4.685, 10.039, 12.687], [0.937, 2.013, 16.765], [6.199, 7.121, 16.536], [8.586, 8.464, 11.927], [2.804, 8.518, 18.516], [8.439, 7.529, 20.432], [7.354, 8.82, 18.567], [0.209, 8.74, 21.737], [9.624, 6.673, 16.739], [0.615, 0.447, 15.973], [5.824, 4.564, 21.053], [1.794, 7.502, 18.034], [5.852, 3.311, 12.528], [5.44, 9.857, 19.585], [5.453, 1.857, 21.354], [1.935, 6.041, 18.443], [7.63, 8.971, 15.509], [4.672, 5.584, 18.592], [10.284, 8.631, 15.086], [3.131, 5.87, 11.251], [5.651, 9.622, 16.917], [1.643, 7.505, 16.474], [9.247, 10.007, 15.761], [2.942, 0.478, 10.914], [7.77, 6.846, 11.215]]}, "structure_after_r2SCAN": {"cell_angstrom": [10.5, 10.5, 31.0], "elements": "O O Si O O O O Si Si O O Si O O O Si O O Si Si Si O O Si O O O Si O O Si Si O O O O O Si Si O O O Si Si O O Si O O Si O O O O O O O O O Si O Si Si O O O O Si Si O O Si Hf O O O Hf Hf O O O Hf O Hf O Hf Hf O O Hf Hf O O O O Hf O O O O Hf Hf O Hf Hf O O O O O O O O O Hf Hf Hf Hf O O O O O Hf O O Hf O O O O Hf O O O Hf Hf O O O Hf O O O O O O Tc P P O O Tc O Tc O O O O O O O P P O O O O O O O O O Tc O O", "tags": "10001011101011000110110111110011001110110101000100010101111001010000100011221212111121222222212221121212211211221112122212211111111212221122122111111111111111111111111111111111", "positions_angstrom": [[8.695, 1.035, 10.819], [0.514, 7.755, 7.821], [7.578, 5.099, 5.86], [5.448, 2.96, 7.214], [8.777, 9.05, 10.082], [6.96, 9.418, 5.642], [9.076, 7.023, 13.21], [10.199, 4.52, 10.551], [2.108, 9.8, 10.009], [1.35, 4.02, 5.275], [1.002, 6.76, 12.414], [0.034, 3.964, 6.26], [0.583, 10.309, 10.178], [10.684, 1.991, 17.079], [3.249, 5.728, 5.505], [6.077, 6.374, 8.113], [7.47, 6.648, 5.286], [1.26, 4.033, 10.314], [9.522, 0.017, 9.874], [3.808, 7.034, 6.27], [7.893, 2.415, 10.57], [4.838, 2.13, 11.85], [5.039, 7.69, 5.441], [4.47, 0.534, 11.536], [5.625, 3.361, 13.928], [6.571, 2.298, 9.586], [8.987, 3.524, 10.074], [6.248, 6.185, 11.256], [6.71, 7.757, 7.546], [0.316, 5.029, 7.451], [5.584, 1.07, 9.04], [2.417, 7.192, 11.816], [4.504, 6.445, 7.644], [2.979, 3.756, 7.346], [7.271, 2.726, 12.05], [2.266, 8.306, 10.634], [10.085, 5.956, 9.73], [4.164, 3.02, 8.171], [-0.119, 6.079, 16.033], [0.101, 5.387, 14.594], [4.05, 3.232, 5.023], [2.11, 6.017, 8.898], [5.555, 2.891, 5.607], [10.295, 5.958, 13.111], [9.461, 0.794, 8.454], [3.743, 1.508, 8.579], [9.966, 0.881, 6.924], [5.407, 0.072, 10.276], [0.534, 10.145, 6.611], [2.902, 4.169, 5.755], [2.411, 9.718, 8.351], [5.914, 6.19, 9.682], [6.595, 4.036, 5.095], [8.988, 9.951, 17.446], [0.008, 2.388, 6.647], [7.492, 9.218, 12.593], [5.839, 4.65, 11.726], [5.507, 7.325, 12.136], [3.23, 7.851, 13.05], [0.559, 6.25, 8.462], [9.084, 4.483, 5.694], [4.752, 8.375, 13.119], [1.488, 8.949, 7.265], [3.933, 3.974, 9.526], [8.576, 0.774, 6.114], [6.12, 1.372, 5.432], [6.996, 5.216, 7.395], [7.029, 0.372, 6.368], [2.646, 4.9, 9.962], [2.605, 8.134, 6.379], [6.599, 0.377, 7.993], [6.583, 7.89, 5.922], [1.305, 0.281, 20.978], [2.635, 7.395, 22.612], [6.268, 3.778, 26.327], [1.349, -1.47, 24.521], [3.937, 1.954, 22.226], [2.46, 7.277, 24.803], [9.88, 4.386, 20.129], [9.126, 2.029, 24.322], [7.739, -1.554, 20.855], [1.27, 3.64, 20.649], [7.894, 0.286, 22.607], [9.244, 2.009, 22.126], [3.825, 0.28, 26.291], [1.439, 7.497, 20.747], [-0.127, -1.473, 25.908], [3.879, -1.469, 24.327], [9.074, 0.28, 26.282], [2.463, 0.28, 24.812], [7.71, 3.777, 24.799], [9.072, 3.783, 26.278], [6.269, 7.273, 26.328], [1.592, 0.282, 18.744], [1.016, 0.278, 26.335], [5.124, -1.476, 25.912], [3.876, 2.027, 24.328], [0.14, -1.39, 20.576], [10.106, 9.095, 12.269], [6.595, 2.026, 24.52], [3.815, 5.649, 22.179], [5.123, 5.525, 25.905], [0.212, 3.758, 22.394], [5.124, 2.026, 25.913], [7.711, 0.277, 24.805], [0.169, 1.893, 20.568], [3.08, 3.773, 22.668], [1.346, 2.028, 24.522], [8.052, 1.79, 20.537], [5.124, 7.448, 22.374], [9.123, 5.527, 24.316], [6.596, -1.474, 24.518], [6.771, -0.615, 18.613], [8.083, 3.742, 22.687], [6.89, 0.289, 20.619], [-0.129, 2.028, 25.911], [6.624, 7.137, 21.092], [2.46, 3.78, 24.805], [1.015, 3.78, 26.329], [9.127, -1.468, 24.32], [7.043, 4.24, 18.918], [3.874, 5.525, 24.321], [6.268, 0.274, 26.331], [3.97, -1.414, 22.233], [2.702, -1.385, 20.709], [-0.06, 0.236, 22.473], [9.28, -1.547, 22.182], [2.672, 2.029, 20.713], [2.697, 0.282, 22.686], [5.384, 5.407, 20.886], [2.759, 1.318, 16.417], [-0.129, 5.527, 25.903], [7.902, 7.275, 22.741], [1.342, 5.528, 24.511], [3.826, 7.276, 26.278], [7.71, 7.277, 24.797], [8.781, 5.433, 18.895], [5.746, 1.839, 19.254], [6.594, 5.527, 24.51], [1.017, 7.275, 26.328], [9.334, 5.278, 22.216], [9.075, 7.278, 26.273], [3.824, 3.78, 26.283], [9.186, -0.022, 14.741], [0.145, 6.576, 18.999], [9.941, 4.728, 12.129], [2.162, 5.511, 21.041], [5.663, 3.498, 19.722], [6.238, 7.728, 15.745], [6.356, 8.424, 18.514], [5.302, 8.356, 14.651], [4.781, 9.951, 12.692], [1.332, 0.781, 17.109], [6.428, 6.304, 15.697], [8.673, 8.315, 11.859], [2.493, 6.944, 18.879], [8.114, 5.924, 20.695], [7.439, 7.334, 18.551], [-0.096, 7.091, 22.058], [9.274, 5.405, 16.927], [0.74, -0.622, 16.178], [5.49, 2.992, 21.465], [1.466, 5.972, 18.353], [5.856, 3.242, 12.508], [5.37, 8.141, 19.655], [5.135, 0.21, 21.689], [1.59, 4.493, 18.673], [7.555, 8.584, 15.611], [4.281, 4.012, 18.963], [10.066, 7.681, 15.728], [3.107, 5.832, 11.226], [5.588, 8.288, 17.088], [1.339, 6.096, 16.792], [9.267, 9.308, 15.937], [2.97, 0.324, 10.944], [7.791, 6.732, 11.183]]}, "run_times": ["melt and quench of 2 cells with the learned potential PET-MAD, 64 runs (176 atoms): 3,109 to 8,227 s each on 4 vCPUs (AMD EPYC, Intel Xeon).", "r²SCAN relaxation, 126 runs (176 atoms): 161 to 2,006 s each on 16 vCPUs (AMD EPYC, Intel Xeon).", "HSE06 single point, 3 runs (176 atoms): 823 to 1,023 s each on 16 vCPUs (AMD EPYC)."]}